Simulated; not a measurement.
{"series": "added S, on bare Ru(0001)", "what_changes": "the coverage", "about": "These values are gathered from the members' own records, and the series may have further members that aren't given here. A pair of members is compared in the methods that have both. The methods disagree on it if two put it in opposite orders, each by more than any stated margin, and it's otherwise too close to tell if one is within that margin. Signs are counted likewise. A percentage is null where the mean size is within the margin. Agreement between methods doesn't show that they're right.", "quantities": [{"quantity": "the mean energy of 1/2 S₂(g) → S(surface), in eV", "methods_and_checks": ["r²SCAN+rVV10, on the lowest structures that a search on learned potentials and DFT's relaxations found. A mean or a change counts from the starting surface. RPBE and rev-vdW-DF2 are single points on the r²SCAN+rVV10 structures and lattice, and of those only rev-vdW-DF2 has dispersion. The cell keeps the untreated lattice, so a modified layer can be strained. Energies have no zero-point, thermal or spin–orbit terms, and none is a barrier. Against measurements, r²SCAN+rVV10 overbound atoms on metals by a mean 12% of their bonds (28% for halogens), where RPBE erred by 5%, and its shifts of levels were off by 38%. Both missed our marks."], "members": [{"member": "1.3 per nm², or 1/12 for each (1×1) cell of the unreconstructed face", "note": "The added atoms lie on the surface, and break none of its back bonds.", "r²SCAN+rVV10": -3.71, "RPBE": -2.93, "rev-vdW-DF2": -3.48}, {"member": "4.0 per nm², or 1/4 for each (1×1) cell of the unreconstructed face", "note": "The added atoms lie on the surface, and break none of its back bonds.", "r²SCAN+rVV10": -3.67, "RPBE": -2.89, "rev-vdW-DF2": -3.45}, {"member": "5.3 per nm², or 1/3 for each (1×1) cell of the unreconstructed face", "note": "The added atoms lie on the surface, and break none of its back bonds.", "r²SCAN+rVV10": -3.49, "RPBE": -2.75, "rev-vdW-DF2": -3.32}, {"member": "7.9 per nm², or 1/2 for each (1×1) cell of the unreconstructed face", "note": "The added atoms lie on the surface, and break none of its back bonds.", "r²SCAN+rVV10": -3.17, "RPBE": -2.41, "rev-vdW-DF2": -3.01}, {"member": "11.9 per nm², or 3/4 for each (1×1) cell of the unreconstructed face", "note": "Back bonds broken in the cell: 9. Added atoms that lie beneath a neighbour: 2. Atoms other than H, N, O, S and halogens that lie over 1.2 Å from the starting places that they best match: 2 Ru (up to 1.6 Å; 2 lifted by over 1.5 Å, and at most 1.5).", "r²SCAN+rVV10": -2.46, "RPBE": -1.74, "rev-vdW-DF2": -2.32}, {"member": "15.9 per nm², or 1 for each (1×1) cell of the unreconstructed face", "note": "Back bonds broken in the cell: 23. Added atoms that lie beneath a neighbour: 5. Atoms other than H, N, O, S and halogens that lie over 1.2 Å from the starting places that they best match: 6 Ru (up to 2.3 Å; 6 lifted by over 1.5 Å, and at most 2.1).", "r²SCAN+rVV10": -2.08, "RPBE": -1.4, "rev-vdW-DF2": -1.95}], "agreement": {"margin": 0.03, "all methods": {"on_each_member's_sign": {"agree": 6, "disagree": 0}, "on_each_pair's_order": {"agree": 14, "disagree": 0, "too_close_to_tell": 1}}, "RPBE against r²SCAN+rVV10": {"on_each_member's_sign": {"agree": 6, "disagree": 0}, "on_each_pair's_order": {"agree": 15, "disagree": 0}, "mean_difference": 0.743, "mean_absolute_difference_as_percent_of_the_mean_size": 24.0, "mean_absolute_difference_in_changes_between_members_as_percent_of_their_mean_size": 5.8}, "rev-vdW-DF2 against r²SCAN+rVV10": {"on_each_member's_sign": {"agree": 6, "disagree": 0}, "on_each_pair's_order": {"agree": 14, "disagree": 0, "too_close_to_tell": 1}, "mean_difference": 0.175, "mean_absolute_difference_as_percent_of_the_mean_size": 5.7, "mean_absolute_difference_in_changes_between_members_as_percent_of_their_mean_size": 6.2}}}, {"quantity": "the change of the work function, in eV", "methods_and_checks": [{"for": ["1.3 per nm², or 1/12 for each (1×1) cell of the unreconstructed face", "4.0 per nm², or 1/4 for each (1×1) cell of the unreconstructed face", "5.3 per nm², or 1/3 for each (1×1) cell of the unreconstructed face", "7.9 per nm², or 1/2 for each (1×1) cell of the unreconstructed face"], "about": "r²SCAN+rVV10, on the lowest structures that a search on learned potentials and DFT's relaxations found. A mean or a change counts from the starting surface. RPBE and rev-vdW-DF2 are single points on the r²SCAN+rVV10 structures and lattice, and of those only rev-vdW-DF2 has dispersion. The cell keeps the untreated lattice, so a modified layer can be strained. Energies have no zero-point, thermal or spin–orbit terms, and none is a barrier. Against measurements, r²SCAN+rVV10 overbound atoms on metals by a mean 12% of their bonds (28% for halogens), where RPBE erred by 5%, and its shifts of levels were off by 38%. Both missed our marks."}, {"for": ["11.9 per nm², or 3/4 for each (1×1) cell of the unreconstructed face", "15.9 per nm², or 1 for each (1×1) cell of the unreconstructed face"], "about": "r²SCAN+rVV10, on the lowest structures that a search on learned potentials and DFT's relaxations found. A mean or a change counts from the starting surface. RPBE and rev-vdW-DF2 are single points on the r²SCAN+rVV10 structures and lattice, and of those only rev-vdW-DF2 has dispersion. The cell keeps the untreated lattice, so a modified layer can be strained. Energies have no zero-point, thermal or spin–orbit terms, and none is a barrier. Against measurements, r²SCAN+rVV10 overbound atoms on metals by a mean 12% of their bonds (28% for halogens), where RPBE erred by 5%, and its shifts of levels were off by 38%. Both missed our marks. A rebuilt layer's shift of levels depends on the structure that its search ended in, which all the methods share. In 76 such layers a second search moved it by a mean 22% (0.24 eV) in r²SCAN+rVV10, and by up to 2 eV, with a change of sign. It moved 78 plain overlayers' shifts by a mean 4%, and seven of those by 0.05 to 0.5 eV."}], "members": [{"member": "1.3 per nm², or 1/12 for each (1×1) cell of the unreconstructed face", "r²SCAN+rVV10": 0.05, "RPBE": 0.06, "rev-vdW-DF2": 0.02}, {"member": "4.0 per nm², or 1/4 for each (1×1) cell of the unreconstructed face", "r²SCAN+rVV10": 0.09, "RPBE": 0.13, "rev-vdW-DF2": 0.01}, {"member": "5.3 per nm², or 1/3 for each (1×1) cell of the unreconstructed face", "r²SCAN+rVV10": 0.39, "RPBE": 0.41, "rev-vdW-DF2": 0.26}, {"member": "7.9 per nm², or 1/2 for each (1×1) cell of the unreconstructed face", "r²SCAN+rVV10": 0.09, "RPBE": 0.1, "rev-vdW-DF2": -0.04}, {"member": "11.9 per nm², or 3/4 for each (1×1) cell of the unreconstructed face", "r²SCAN+rVV10": 0.15, "RPBE": 0.15, "rev-vdW-DF2": 0.0}, {"member": "15.9 per nm², or 1 for each (1×1) cell of the unreconstructed face", "r²SCAN+rVV10": 0.01, "RPBE": 0.03, "rev-vdW-DF2": -0.12}], "agreement": {"margin": 0.03, "all methods": {"on_each_member's_sign": {"agree": 1, "disagree": 1, "too_close_to_tell": 4}, "on_each_pair's_order": {"agree": 9, "disagree": 1, "too_close_to_tell": 5}}, "RPBE against r²SCAN+rVV10": {"on_each_member's_sign": {"agree": 5, "disagree": 0, "too_close_to_tell": 1}, "on_each_pair's_order": {"agree": 12, "disagree": 0, "too_close_to_tell": 3}, "mean_difference": 0.0167, "mean_absolute_difference_as_percent_of_the_mean_size": 12.8, "mean_absolute_difference_in_changes_between_members_as_percent_of_their_mean_size": 10.9}, "rev-vdW-DF2 against r²SCAN+rVV10": {"on_each_member's_sign": {"agree": 1, "disagree": 1, "too_close_to_tell": 4}, "on_each_pair's_order": {"agree": 10, "disagree": 1, "too_close_to_tell": 4}, "mean_difference": -0.108, "mean_absolute_difference_as_percent_of_the_mean_size": 83.3, "mean_absolute_difference_in_changes_between_members_as_percent_of_their_mean_size": 34.1}}}, {"quantity": "the energy to take off Ru(g), in eV", "methods_and_checks": ["r²SCAN+rVV10. Each value is one local removal from the lowest structure that a search found, with ligands from within 5 Å. What stays behind was only relaxed, so a value is an upper bound, and can jump by several eV between members with the atom that was within reach and how well its hole heals. All the methods share those structures, so their agreement doesn't make such a jump a trend in etching. None has been checked against a measurement. RPBE and rev-vdW-DF2 are single points on the r²SCAN+rVV10 structures and lattice, and of those only rev-vdW-DF2 has dispersion. The cell keeps the untreated lattice, so a modified layer can be strained. Energies have no zero-point, thermal or spin–orbit terms, and none is a barrier."], "members": [{"member": "1.3 per nm², or 1/12 for each (1×1) cell of the unreconstructed face", "note": "Bonds cut: 9 Ru–Ru and 1 Ru–S.", "r²SCAN+rVV10": 8.68, "RPBE": 7.72, "rev-vdW-DF2": 9.04}, {"member": "4.0 per nm², or 1/4 for each (1×1) cell of the unreconstructed face", "note": "Bonds cut: 9 Ru–Ru and 1 Ru–S.", "r²SCAN+rVV10": 8.86, "RPBE": 7.81, "rev-vdW-DF2": 9.17}, {"member": "5.3 per nm², or 1/3 for each (1×1) cell of the unreconstructed face", "note": "Bonds cut: 9 Ru–Ru and 1 Ru–S.", "r²SCAN+rVV10": 8.62, "RPBE": 7.65, "rev-vdW-DF2": 9.01}, {"member": "7.9 per nm², or 1/2 for each (1×1) cell of the unreconstructed face", "note": "Bonds cut: 9 Ru–Ru and 1 Ru–S.", "r²SCAN+rVV10": 7.97, "RPBE": 7.08, "rev-vdW-DF2": 8.37}, {"member": "11.9 per nm², or 3/4 for each (1×1) cell of the unreconstructed face", "note": "Bonds cut: 2 Ru–Ru and 4 Ru–S.", "r²SCAN+rVV10": 7.22, "RPBE": 6.48, "rev-vdW-DF2": 7.59}, {"member": "15.9 per nm², or 1 for each (1×1) cell of the unreconstructed face", "note": "Bonds cut: 4 Ru–Ru and 4 Ru–S.", "r²SCAN+rVV10": 7.16, "RPBE": 6.24, "rev-vdW-DF2": 7.47}], "agreement": {"margin": 0.03, "all methods": {"on_each_member's_sign": {"agree": 6, "disagree": 0}, "on_each_pair's_order": {"agree": 14, "disagree": 0, "too_close_to_tell": 1}}, "RPBE against r²SCAN+rVV10": {"on_each_member's_sign": {"agree": 6, "disagree": 0}, "on_each_pair's_order": {"agree": 15, "disagree": 0}, "mean_difference": -0.922, "mean_absolute_difference_as_percent_of_the_mean_size": 11.4, "mean_absolute_difference_in_changes_between_members_as_percent_of_their_mean_size": 13.5}, "rev-vdW-DF2 against r²SCAN+rVV10": {"on_each_member's_sign": {"agree": 6, "disagree": 0}, "on_each_pair's_order": {"agree": 14, "disagree": 0, "too_close_to_tell": 1}, "mean_difference": 0.357, "mean_absolute_difference_as_percent_of_the_mean_size": 4.4, "mean_absolute_difference_in_changes_between_members_as_percent_of_their_mean_size": 5.2}}}]}